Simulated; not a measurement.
{"formula": "Ni3V(PO4)4", "space_group": "Pm", "property": "relaxed structure and formation energy", "method": {"name": "r²SCAN+U (U = 2.4 eV on Ni and 1 eV on V)", "program": "dft", "known_error": "On oxides and halides with a U in our tests, it missed measured formation enthalpies by 0.03 eV per atom and volumes by 1% on average. Its competing phases and elements may have used any of our builds. Put on one zero, their energies agreed within 0.13 meV per atom in nine of ten, but about one magnetic run in fifty ended in another state."}, "notes": ["A learned potential took the relaxation's first steps, and DFT finished it. No distortion of lower symmetry was looked for, except any that an order of spins or orbitals brings, so the crystal may be unstable against one.", "The hull is built from a list of measured and predicted phases of these elements, in the same method. Most of those were relaxed by a learned potential and then loosely by DFT, which in a few left the potential's cell as it was.", "The energies of the metals with a U, and of O₂, F₂ and Cl₂, each have a shift that is fitted to measured formation enthalpies.", "A label such as Ni1 counts that element's sites, in the structure's order.", "The formation energy is relative to Ni's fitted energy, V's fitted energy, black P (measured enthalpies usually start from red P or else from white P, which lies higher) and O₂'s fitted energy.", "r²SCAN+U can choose the wrong magnetic order, or give one to a crystal that really has none."], "caution": "Some of these results are doubtful; see the notes after them.", "structure": {"cell": {"a": 4.746, "b": 5.693, "c": 9.744, "beta": 91.34}, "sites": [["Ni", "1a", 0, 0, 0], ["Ni", "1a", 0.399, 0, 0.4977], ["Ni", "1b", 0.5034, 0.5, 0.0396], ["V", "1b", 0.9055, 0.5, 0.5465], ["P", "1a", 0.5655, 0, 0.1773], ["P", "1a", 0.8758, 0, 0.6845], ["P", "1b", 0.0462, 0.5, 0.8678], ["P", "1b", 0.319, 0.5, 0.3633], ["O", "1a", 0.1876, 0, 0.6663], ["O", "1a", 0.2452, 0, 0.1585], ["O", "1a", 0.6182, 0, 0.3321], ["O", "1a", 0.7747, 0, 0.8283], ["O", "1b", 0.0997, 0.5, 0.7038], ["O", "1b", 0.2805, 0.5, 0.2134], ["O", "1b", 0.632, 0.5, 0.4106], ["O", "1b", 0.7338, 0.5, 0.8743], ["O", "2c", 0.1637, 0.2977, 0.442], ["O", "2c", 0.2051, 0.2894, 0.9314], ["O", "2c", 0.7132, 0.2102, 0.1061], ["O", "2c", 0.7327, 0.2139, 0.6007]], "relaxed_in": "r²SCAN+U (U = 2.4 eV on Ni and 1 eV on V)", "before_relaxation": {"source": "a calculated one from the Alexandria database", "space_group": "Pm", "cell": {"a": 4.829, "b": 5.8, "c": 9.907, "beta": 91.11}, "sites": [["Ni", "1a", 0, 0, 0], ["Ni", "1a", 0.4035, 0, 0.4992], ["Ni", "1b", 0.5051, 0.5, 0.0434], ["V", "1b", 0.9106, 0.5, 0.5497], ["P", "1a", 0.5658, 0, 0.1788], ["P", "1a", 0.8818, 0, 0.6841], ["P", "1b", 0.0472, 0.5, 0.8718], ["P", "1b", 0.3272, 0.5, 0.3677], ["O", "1a", 0.1905, 0, 0.6652], ["O", "1a", 0.2494, 0, 0.1587], ["O", "1a", 0.6157, 0, 0.3324], ["O", "1a", 0.7809, 0, 0.8263], ["O", "1b", 0.0982, 0.5, 0.7084], ["O", "1b", 0.2899, 0.5, 0.2192], ["O", "1b", 0.6372, 0.5, 0.4141], ["O", "1b", 0.7376, 0.5, 0.88], ["O", "2c", 0.1719, 0.2994, 0.4454], ["O", "2c", 0.205, 0.2914, 0.9332], ["O", "2c", 0.7115, 0.2086, 0.109], ["O", "2c", 0.7388, 0.2118, 0.6012]]}}, "values": {"formation_energy_eV_per_atom": -2.036, "energy_above_hull_meV_per_atom": 107, "band_gap_eV": 0.0, "states_at_fermi_level_per_eV_per_atom": 0.07, "unenhanced_sommerfeld_coefficient_mJ_per_K2_per_mol_of_atoms": 0.16, "density_g_per_cm3": 3.83, "volume_Å3_per_atom": 10.97, "magnetic_order": "ferromagnetic", "kind_of_order_is_decided_in_this_method": false, "net_moment_μB_per_formula_unit": 5.0, "dimensions_of_bonding": 3, "is_polar": true, "nearest_neighbours_Å": {"P–O": 1.47, "V–O": 1.77, "Ni–O": 1.91}, "neighbours": {"Ni1 and Ni3": "6 O at 1.91 to 2.12 Å [NiO₆ octahedron, angles 69 to 109°]", "Ni2": "6 O (2 at 1.94, 2 at 2.09 and 2 at 2.22 Å) [NiO₆ octahedron, uneven bonds, angles 67 to 108°]", "V": "6 O at 1.77 to 1.98 Å", "P1, P2, P3 and P4": "4 O at 1.47 to 1.62 Å", "O1, O2, O3, O4, O6 and O8": "1 P at 1.47 to 1.53 Å and 1 Ni at 1.91 to 2.02 Å (P–O–Ni 128 to 141°)", "O5 and O7": "1 P at 1.55 to 1.62 Å and 1 V at 1.77 to 1.83 Å (P–O–V 140 to 151°)", "O9 and O12": "1 P at 1.58 to 1.61 Å, 1 V at 1.90 to 1.98 Å and 1 Ni at 2.09 to 2.22 Å", "O10 and O11": "1 P at 1.54 to 1.56 Å and 2 Ni at 2.03 to 2.12 Å"}, "shortest_distances_of_other_pairs_Å": {"Ni–Ni": 3.72, "Ni–V": 3.72}, "lowest_mixture_of_other_formulas": [{"formula": "Ni2P2O7", "space_group": "P2_1/c", "share_of_atoms": 0.688, "formation_energy_eV_per_atom": -2.1, "structure_is_from": "the Materials Project"}, {"formula": "VO(PO4)", "space_group": "P4/n", "share_of_atoms": 0.292, "formation_energy_eV_per_atom": -2.397, "structure_is_from": "the Materials Project"}, {"formula": "O2", "share_of_atoms": 0.021}], "energy_above_that_mixture_meV_per_atom": 107}, "notes_on_the_results": {"notes": ["The states at the Fermi level are averaged over about 0.1 eV. Its bands overlap so little that this average may be what gives it most of them, so they and the Sommerfeld coefficient are only rough.", "Through their 6 O, Ni1 and Ni3 each share an edge with 1 P, and corners with 4 Ni (Ni–O–Ni 128 to 129°) and 4 P. Through its 6 O, Ni2 shares an edge with 1 P, and corners with 4 V and 4 P. Through its 6 O, V shares an edge with 1 P, and corners with 4 Ni and 4 P. Through its 4 O, each P shares edges with 0 to 1 Ni and 0 to 1 V, and corners with 2 to 4 Ni and 0 to 2 V.", "No other structure of this formula was found to lie lower.", "The magnetic order is undecided, since the lowest states are too close to rank with confidence.", "Occupations of the d shells' natural orbitals, out of 1 for each spin, with U = 2.4 eV on Ni and 1 eV on V: Ni1, majority 1.00 × 3, 0.96, 0.88 and minority 1.00 × 3, 0.17, 0.15; Ni2, majority 1.00 × 2, 0.99 × 2, 0.98 and minority 1.00 × 2, 0.99, 0.15, 0.09; Ni3, majority 1.00 × 3, 0.98, 0.94 and minority 1.00 × 3, 0.13 × 2; V, majority 0.36, 0.34, 0.33, 0.29 × 2 and minority 0.33, 0.32, 0.28, 0.27, 0.26.", "The electrons with a U may settle in several states, and this is the lowest that a search found in this cell.", "Any gap is under 0.05 eV, as the valence and conduction bands touch or nearly do.", "The crystal comes out as a metal with its U, which suits insulators: a U favours moments, and an order of charges or orbitals that would open a gap can be missed."]}, "run_times": {"relaxation_and_ground_state": ["The learned potential PET-OMat, first guess at the structure, which DFT may not use (24 atoms): 14 s on 4 vCPUs (AMD EPYC).", "r²SCAN+U single point, 4 runs (24 atoms, spin-polarised): from 21 s (24 k-points, light settings) to 39 s (36 k-points) on 4 vCPUs (AMD EPYC), summing to 2.0 min.", "r²SCAN+U single point, 24 runs: from 14 s (24 atoms, 108 k-points, light settings) to 2.7 min (48 atoms, 180 k-points, spin-polarised) on 16 vCPUs (AMD EPYC), summing to 19 min.", "r²SCAN+U search for the lowest filling of the orbitals, 2 runs (24 atoms, 12 k-points, spin-polarised, light settings): 32 s to 3.1 min each on 4 vCPUs (AMD EPYC).", "r²SCAN+U relaxation, 5 runs (spin-polarised): from 69 s (24 atoms, 144 k-points, 8 steps) to 1.9 min (48 atoms, 96 k-points, 9 steps) on 16 vCPUs (AMD EPYC), summing to 7.0 min.", "r²SCAN+U single point with band energies, 4 runs (24 atoms, 360 k-points, spin-polarised): from 70 s (bands at 20 k-points) to 1.8 min (bands at 262 k-points) on 16 vCPUs (AMD EPYC), summing to 5.6 min.", "Together these used 8.8 vCPU-hours."]}}